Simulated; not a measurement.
{"material": "amorphous SiO₂/largely crystalline HfO₂ with an oxide layer of 50% B and 50% Dy", "family": "dipole layers between amorphous silica and largely crystalline hafnia", "design": {"dopant": "B", "codopant": "Dy", "share": 50}, "added_cations_1e14_per_cm2": {"B": 3.63, "Dy": 3.63}, "method": "Learned potentials made this structure. NEP89 quenched the two films, and PET-MAD relaxed them, and then, with every mass set to 25 u, melted the middle of the stack at 5000 K, held it at 3200 K for 4.5 ps, cooled it to 1400 K in 9 ps and then to 100 K, and relaxed it. r²SCAN in our DFT code at 500 eV (PAW, Γ point, dipole correction) then relaxed it for up to 12 steps, towards 0.12 eV/Å. Atoms tagged 0 stayed where the potentials put them, and those tagged 2 moved as one body. The undoped stacks' and crystalline oxides' values were calculated beforehand in our DFT code, with the same PAW files. A threshold shift is the vacuum step of a blank, which is the same stack with a layer of HfO₂, less this stack's. The learned potential is poor for open 4f shells, so it melted Y in place of Dy, and only the DFT relaxation tells the two apart. There Dy is trivalent, with its 4f electrons held in the core, so their levels are left out of the gap.", "check_against_measurements": "This method missed its check: for six elements, differences between mean shifts were 0.32 V off, where 0.25 was allowed and predicting no change gives 0.44. That supports a large change's direction, and not its size. The other quantities are unchecked. No measured shift was compared for B. Measured with Dy alone, in other stacks: about −0.25 V from a 1 nm cap, of which an unknown share reached the interface (Van Elshocht et al., Journal of Vacuum Science and Technology B 27, 209, 2009).", "limits": "There is no silicon channel, gate metal or fixed charge, and the layer was put at the interface by hand. The potentials have no explicit long-range electrostatics. PET-MAD's energies favour large dipoles more than r²SCAN's do, so it probably exaggerates differences between layers. The slab's free faces can set its gap. The melt's height is fixed by an assumed volume for each oxide, which the added thickness mostly repeats.", "note": "This is one small glass. Its step scatters from glass to glass by 0.6 to 1.2 V, depending on the layer, so only the mean of many is a prediction. A state's shares are as our DFT code divides it among the atoms, and another division would give other shares.", "caution": "Some of these results are doubtful; see the notes after them.", "zero_of_the_shifts": "The blank only adds HfO₂ to HfO₂, which should shift nothing, yet its vacuum step lies 0.26 ± 0.05 V from that of the stack with no layer, for an unknown cause. So the zero of these shifts is unsure by about that much, and those from the blank were mostly more negative than the measured ones.", "threshold_shift_of_all_cells_V": {"mean": -0.361, "standard_error": 0.077, "cells": 128, "mean_from_the_stack_with_no_layer": -0.097}, "r2SCAN": {"vacuum_step_hafnia_less_silica_eV": -1.381, "slab_gap_eV": 4.43, "highest_filled_state_shares": {"Si": 0.0, "O": 0.95, "Hf": 0.04, "Dy": 0.0, "B": 0.01}, "lowest_empty_state_shares": {"Si": 0.0, "O": 0.39, "Hf": 0.61, "Dy": 0.0, "B": 0.0}, "threshold_shift_V": -1.021, "largest_force_left_eV_per_angstrom": 0.098, "dopants": {"B": {"effective_coordination_number": 2.94, "oxygen_bond_angstrom": 1.374, "share_of_its_oxygens_on_Si": 0.33, "share_of_its_oxygens_on_Hf": 0.58}, "Dy": {"effective_coordination_number": 4.98, "oxygen_bond_angstrom": 2.225, "share_of_its_oxygens_on_Si": 0.28, "share_of_its_oxygens_on_Hf": 0.67}}, "Si_O_Si_bridges": 44, "oxygens_on_one_Si": 8, "O_O_bonds": 0}, "structure_from_the_learned_potentials": {"cell_angstrom": [10.5, 10.5, 29.0], "elements": "Si O O O O O Si Si Si O O Si O O O O Si O Si O O Si Si O O O Si O O Si O O Si Si O Si O Si O O Si Si Si O O O O O Si O O O O O O O O O Si O O O Si O Si O Si O O O Si O Hf Hf Hf O O O O O O O O O O O O Hf Hf Hf O O Hf Hf Hf O Hf Hf O Hf Hf O O O O O Hf O O O Hf Hf O Hf O O O Hf O Hf O O O O O O O O Hf O O O O O O Hf Hf Hf O Hf O O O O O O Dy Dy O O B B Dy Dy O O O O O B O O B O", "tags": "11100010111010010101100000010100011110001100100101010010101101101001010122221122211221111112112221212121112211112111221221111222221221212221112211111111111111111111", "positions_angstrom": [[9.152, 5.799, 11.285], [8.954, 5.204, 9.828], [1.578, 0.723, 12.499], [1.648, 9.165, 5.616], [3.771, 7.743, 5.238], [7.476, 1.032, 5.878], [1.513, 2.304, 12.916], [8.667, 5.42, 8.292], [6.416, 5.5, 12.626], [2.505, 4.522, 19.382], [9.529, 10.089, 12.306], [5.131, 8.196, 6.025], [8.814, 9.78, 15.64], [7.151, 5.95, 8.172], [3.136, 3.356, 7.181], [5.831, 6.693, 11.692], [9.757, 3.975, 6.269], [7.947, 5.154, 12.175], [4.71, 3.02, 7.153], [0.182, 0.472, 10.212], [1.678, 4.363, 9.376], [0.182, 9.459, 6.232], [2.316, 7.725, 5.934], [6.136, 0.165, 7.901], [9.752, 8.157, 5.894], [8.655, 4.036, 7.458], [6.038, 0.501, 6.341], [0.884, 8.754, 11.658], [9.465, 2.635, 5.464], [1.413, 4.508, 10.979], [4.958, 1.707, 6.215], [1.26, 6.576, 5.515], [10.224, 6.617, 6.079], [0.56, 10.356, 11.623], [5.239, 4.377, 12.751], [5.37, 2.296, 10.204], [6.666, 5.743, 14.249], [5.891, 5.716, 7.183], [1.317, 1.88, 8.482], [0.708, 3.971, 6.986], [6.437, 10.23, 9.438], [3.816, 3.8, 12.23], [0.189, 0.71, 8.641], [9.818, 6.382, 7.651], [7.406, 7.963, 14.722], [0.458, 9.828, 7.807], [9.933, 0.17, 5.516], [5.383, 0.657, 10.314], [9.016, 1.282, 6.232], [4.053, 2.78, 11.017], [6.062, 6.858, 6.009], [7.889, 0.071, 9.984], [9.345, 1.273, 7.853], [4.539, 5.926, 8.074], [3.806, 7.551, 9.973], [2.402, 7.455, 7.544], [9.024, 7.424, 11.436], [9.585, 5.311, 5.341], [9.906, 8.442, 12.313], [2.812, 4.971, 11.689], [4.741, 8.423, 7.595], [4.612, 8.9, 12.159], [9.028, 8.199, 15.179], [5.104, 2.772, 8.697], [5.088, 7.948, 10.92], [5.697, 9.625, 5.518], [1.774, 3.389, 8.052], [0.226, 5.477, 11.56], [5.662, 4.224, 6.583], [6.717, 2.787, 10.9], [3.788, 7.325, 8.351], [6.117, 8.693, 9.929], [4.346, 4.498, 23.322], [7.846, 9.751, 23.341], [6.096, 1.834, 22.226], [7.846, 0.719, 21.948], [2.647, 7.328, 20.201], [7.756, 2.254, 17.963], [6.098, 8.457, 23.71], [4.347, 3.246, 21.738], [7.85, 8.5, 21.755], [0.696, 10.061, 18.31], [3.492, 9.57, 17.663], [6.094, 5.646, 23.755], [6.093, 0.4, 23.762], [6.44, 1.433, 15.995], [6.225, 2.054, 20.048], [2.692, 5.705, 17.546], [4.19, 8.624, 19.666], [6.058, 6.008, 18.376], [6.0, 7.304, 20.13], [4.346, 0.718, 21.94], [4.292, 8.282, 16.355], [0.797, 3.47, 19.743], [4.346, 9.753, 23.338], [0.846, 0.72, 21.941], [0.846, 4.5, 23.328], [7.894, 3.442, 19.601], [4.348, 8.498, 21.754], [6.236, 0.801, 18.269], [7.845, 4.498, 23.326], [1.779, 4.133, 16.666], [2.596, 0.403, 23.758], [1.125, 6.908, 18.215], [6.002, 9.571, 16.927], [4.539, 4.627, 17.82], [2.598, 7.088, 22.235], [9.593, 3.206, 23.701], [2.616, 9.862, 19.986], [9.397, 2.42, 15.844], [4.341, 3.381, 19.513], [1.049, 8.461, 19.586], [9.599, 8.459, 23.711], [7.619, 8.687, 19.672], [9.585, 2.119, 20.085], [0.802, 2.402, 18.007], [7.847, 5.974, 21.942], [9.595, 1.837, 22.23], [7.599, 7.39, 18.213], [9.598, 7.09, 22.236], [2.598, 5.647, 23.756], [2.33, 1.706, 16.486], [8.121, 10.285, 18.63], [9.597, 7.775, 19.957], [2.527, 2.065, 20.054], [2.597, 3.207, 23.693], [0.842, 3.246, 21.744], [9.597, 0.402, 23.762], [2.596, 1.836, 22.224], [7.846, 3.247, 21.741], [4.396, 1.726, 18.296], [9.596, 5.647, 23.756], [0.848, 5.971, 21.942], [5.83, 9.844, 19.648], [0.846, 8.497, 21.754], [2.49, 0.714, 18.379], [0.846, 9.753, 23.337], [6.097, 7.089, 22.234], [6.095, 3.205, 23.695], [6.788, 10.167, 15.253], [4.339, 7.2, 18.163], [6.127, 4.573, 19.818], [4.348, 5.972, 21.937], [2.596, 8.459, 23.708], [9.926, 8.03, 13.843], [0.429, 2.445, 14.085], [9.623, 0.886, 17.573], [9.471, 6.306, 18.086], [4.9, 9.214, 14.532], [7.648, 4.806, 17.662], [9.616, 2.324, 14.476], [6.644, 6.834, 15.084], [7.444, 3.33, 16.022], [7.698, 1.135, 11.827], [1.007, 3.043, 11.559], [2.979, 6.905, 15.968], [8.534, 2.194, 13.67], [9.664, 4.63, 19.522], [2.956, 2.934, 13.332], [1.675, 2.797, 16.893], [5.877, 6.825, 16.178], [6.336, 10.334, 13.142], [5.232, 9.486, 13.21], [9.495, 7.061, 16.126]]}, "structure_after_r2SCAN": {"cell_angstrom": [10.5, 10.5, 29.0], "elements": "Si O O O O O Si Si Si O O Si O O O O Si O Si O O Si Si O O O Si O O Si O O Si Si O Si O Si O O Si Si Si O O O O O Si O O O O O O O O O Si O O O Si O Si O Si O O O Si O Hf Hf Hf O O O O O O O O O O O O Hf Hf Hf O O Hf Hf Hf O Hf Hf O Hf Hf O O O O O Hf O O O Hf Hf O Hf O O O Hf O Hf O O O O O O O O Hf O O O O O O Hf Hf Hf O Hf O O O O O O Dy Dy O O B B Dy Dy O O O O O B O O B O", "tags": "11100010111010010101100000010100011110001100100101010010101101101001010122221122211221111112112221212121112211112111221221111222221221212221112211111111111111111111", "positions_angstrom": [[9.1, 5.767, 11.308], [8.93, 5.207, 9.832], [1.518, 0.682, 12.512], [1.648, 9.165, 5.616], [3.771, 7.743, 5.238], [7.476, 1.032, 5.878], [1.439, 2.26, 12.934], [8.667, 5.42, 8.292], [6.359, 5.454, 12.611], [2.355, 4.471, 19.43], [9.466, 10.079, 12.298], [5.131, 8.196, 6.025], [8.685, 9.742, 15.722], [7.151, 5.95, 8.172], [3.136, 3.356, 7.181], [5.801, 6.637, 11.65], [9.757, 3.975, 6.269], [7.894, 5.093, 12.172], [4.71, 3.02, 7.153], [0.174, 0.438, 10.206], [1.646, 4.342, 9.391], [0.182, 9.459, 6.232], [2.316, 7.725, 5.934], [6.136, 0.165, 7.901], [9.752, 8.157, 5.894], [8.655, 4.036, 7.458], [6.038, 0.501, 6.341], [0.808, 8.716, 11.693], [9.465, 2.635, 5.464], [1.357, 4.474, 10.994], [4.958, 1.707, 6.215], [1.26, 6.576, 5.515], [10.224, 6.617, 6.079], [0.504, 10.321, 11.625], [5.171, 4.342, 12.747], [5.303, 2.269, 10.208], [6.598, 5.734, 14.222], [5.891, 5.716, 7.183], [1.317, 1.88, 8.482], [0.708, 3.971, 6.986], [6.398, 10.224, 9.447], [3.746, 3.76, 12.24], [0.189, 0.71, 8.641], [9.818, 6.382, 7.651], [7.286, 7.947, 14.749], [0.458, 9.828, 7.807], [9.933, 0.17, 5.516], [5.294, 0.63, 10.283], [9.016, 1.282, 6.232], [3.98, 2.75, 11.013], [6.062, 6.858, 6.009], [7.83, 0.086, 10.031], [9.345, 1.273, 7.853], [4.539, 5.926, 8.074], [3.785, 7.542, 9.967], [2.402, 7.455, 7.544], [8.953, 7.386, 11.501], [9.585, 5.311, 5.341], [9.829, 8.428, 12.355], [2.746, 4.936, 11.716], [4.741, 8.423, 7.595], [4.584, 8.836, 12.168], [8.904, 8.177, 15.224], [5.104, 2.772, 8.697], [5.068, 7.915, 10.916], [5.697, 9.625, 5.518], [1.774, 3.389, 8.052], [0.171, 5.439, 11.578], [5.662, 4.224, 6.583], [6.631, 2.745, 10.948], [3.788, 7.325, 8.351], [6.091, 8.681, 9.933], [4.196, 4.434, 23.353], [7.696, 9.687, 23.372], [5.946, 1.77, 22.257], [7.696, 0.655, 21.979], [2.506, 7.26, 20.219], [7.626, 2.205, 17.996], [5.948, 8.393, 23.741], [4.197, 3.182, 21.768], [7.7, 8.436, 21.786], [0.555, 10.0, 18.357], [3.336, 9.503, 17.682], [5.944, 5.582, 23.786], [5.943, 0.336, 23.793], [6.325, 1.383, 16.042], [6.086, 1.989, 20.075], [2.547, 5.659, 17.576], [4.045, 8.554, 19.695], [5.919, 5.94, 18.397], [5.852, 7.236, 20.154], [4.196, 0.654, 21.971], [4.149, 8.219, 16.371], [0.657, 3.419, 19.778], [4.196, 9.689, 23.368], [0.696, 0.656, 21.972], [0.696, 4.436, 23.359], [7.757, 3.383, 19.638], [4.198, 8.434, 21.785], [6.096, 0.748, 18.306], [7.695, 4.434, 23.357], [1.636, 4.073, 16.72], [2.446, 0.339, 23.789], [0.967, 6.858, 18.245], [5.854, 9.514, 16.96], [4.379, 4.575, 17.871], [2.448, 7.024, 22.266], [9.443, 3.142, 23.732], [2.482, 9.802, 20.018], [9.341, 2.348, 15.901], [4.19, 3.324, 19.546], [0.902, 8.398, 19.616], [9.449, 8.395, 23.742], [7.463, 8.622, 19.701], [9.442, 2.044, 20.095], [0.675, 2.339, 18.056], [7.697, 5.91, 21.973], [9.445, 1.773, 22.261], [7.446, 7.339, 18.232], [9.448, 7.026, 22.267], [2.448, 5.583, 23.786], [2.169, 1.636, 16.506], [7.964, 10.229, 18.674], [9.444, 7.711, 19.973], [2.382, 2.005, 20.09], [2.447, 3.143, 23.724], [0.692, 3.182, 21.775], [9.447, 0.338, 23.793], [2.446, 1.772, 22.255], [7.696, 3.183, 21.772], [4.251, 1.674, 18.332], [9.446, 5.583, 23.787], [0.698, 5.907, 21.972], [5.676, 9.776, 19.664], [0.696, 8.433, 21.785], [2.353, 0.648, 18.417], [0.696, 9.689, 23.368], [5.947, 7.025, 22.265], [5.945, 3.141, 23.726], [6.657, 10.115, 15.307], [4.209, 7.142, 18.171], [5.991, 4.514, 19.847], [4.198, 5.908, 21.968], [2.446, 8.395, 23.739], [9.827, 8.065, 13.896], [0.33, 2.375, 14.081], [9.491, 0.837, 17.657], [9.318, 6.256, 18.117], [4.799, 9.143, 14.546], [7.515, 4.746, 17.682], [9.536, 2.26, 14.53], [6.531, 6.803, 15.08], [7.379, 3.248, 16.051], [7.6, 1.11, 11.905], [0.947, 3.008, 11.575], [2.825, 6.854, 15.998], [8.422, 2.156, 13.757], [9.516, 4.566, 19.552], [2.887, 2.89, 13.343], [1.531, 2.732, 16.935], [5.739, 6.758, 16.156], [6.234, 10.321, 13.189], [5.161, 9.43, 13.237], [9.345, 7.0, 16.14]]}, "notes_on_the_results": {"known_limit": "Where our DFT code holds a lanthanide's 4f shell in the core, it uses pslibrary's PAW files with an added f projector. That projector was set by agreement with VASP, so a repeat in VASP isn't wholly independent. "}, "run_times": ["melt and quench of 2 cells with the learned potential PET-MAD, 64 runs (164 atoms): 2,063 to 5,415 s each on 4 vCPUs (AMD EPYC, Intel Xeon).", "r²SCAN relaxation in our DFT code, 128 runs (164 atoms): 121 to 945 s each on 16 vCPUs (AMD EPYC, Intel Xeon).", "HSE06 single point in our DFT code, 4 runs (164 atoms): 488 to 1,310 s each on 16 vCPUs (AMD EPYC, Intel Xeon)."]}